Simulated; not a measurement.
{"formula": "Tl4Sn5Sb8Se24", "space_group": "C2/m", "property": "electric field gradients and quadrupole couplings", "method": {"name": "r²SCAN+rVV10", "program": "dft", "known_error": "In our tests on 74 crystals, 83 quadrupole couplings of various elements lay typically 10% from the measured ones, and within 25% four times in five, though small ones can be far off."}, "notes": ["The gradients are for atoms at rest. Vzz is the tensor's principal value of largest size. A coupling is the size of eQVzz/h, for the isotope's tabulated quadrupole moment Q (Stone, IAEA, INDC(NDS)-0833, 2021). A site's number counts its element's sites in the structure's order.", "Spin–orbit coupling is left out, which can move the gradients at and beside Tl, Sn and Sb. In our tests it moved some heavy elements' by next to nothing, and Bi's in Bi₂Se₃ by over half.", "We haven't compared a gradient at Tl1 and Tl2 with measurement, so the known error doesn't cover it."], "caution": "Some of these results are doubtful; see the notes after them.", "values": {"sites": {"Tl1": {"Vzz_1e21_V_per_m2": -4.58, "asymmetry": 0.56}, "Tl2": {"Vzz_1e21_V_per_m2": 7.22, "asymmetry": 0.87}, "Sn1": {"Vzz_1e21_V_per_m2": -6.39, "asymmetry": 0.11}, "Sn2": {"Vzz_1e21_V_per_m2": -3.45, "asymmetry": 0.33}, "Sn3": {"Vzz_1e21_V_per_m2": -2.94, "asymmetry": 0.39}, "Sb1": {"Vzz_1e21_V_per_m2": -17.4, "asymmetry": 0.16, "Vzz_axis": "at 25° to its shortest bond (to Se)", "isotope": "121Sb", "quadrupole_coupling_size_MHz": 229, "highest_NQR_line_MHz": 68.3}, "Sb2": {"Vzz_1e21_V_per_m2": -14.0, "asymmetry": 0.18, "Vzz_axis": "at 35° to its shortest bond (to Se)", "isotope": "121Sb", "quadrupole_coupling_size_MHz": 184, "highest_NQR_line_MHz": 54.8}, "Sb3": {"Vzz_1e21_V_per_m2": -19.1, "asymmetry": 0.08, "Vzz_axis": "towards a neighbouring Se", "isotope": "121Sb", "quadrupole_coupling_size_MHz": 250, "highest_NQR_line_MHz": 75.0}, "Sb4": {"Vzz_1e21_V_per_m2": -1.67, "asymmetry": 0.69, "Vzz_axis": "along b", "isotope": "121Sb", "quadrupole_coupling_size_MHz": 21.9, "highest_NQR_line_MHz": 6.09}, "Se1": {"Vzz_1e21_V_per_m2": 10.0, "asymmetry": 0.4}, "Se2": {"Vzz_1e21_V_per_m2": 15.7, "asymmetry": 0.04}, "Se3": {"Vzz_1e21_V_per_m2": 12.1, "asymmetry": 0.69}, "Se4": {"Vzz_1e21_V_per_m2": 15.8, "asymmetry": 0.48}, "Se5": {"Vzz_1e21_V_per_m2": -6.66, "asymmetry": 0.71}, "Se6": {"Vzz_1e21_V_per_m2": -6.73, "asymmetry": 0.58}, "Se7": {"Vzz_1e21_V_per_m2": -26.8, "asymmetry": 0.23}, "Se8": {"Vzz_1e21_V_per_m2": -10.5, "asymmetry": 0.47}, "Se9": {"Vzz_1e21_V_per_m2": 18.4, "asymmetry": 0.83}, "Se10": {"Vzz_1e21_V_per_m2": 8.97, "asymmetry": 0.27}, "Se11": {"Vzz_1e21_V_per_m2": -27.8, "asymmetry": 0.18}, "Se12": {"Vzz_1e21_V_per_m2": -7.29, "asymmetry": 0.71}}}, "structure": {"cell": {"a": 43.002, "b": 3.962, "c": 13.413, "beta": 99.81}, "sites": [["Tl", "4i", 0.0039, 0, 0.351], ["Tl", "4i", 0.2922, 0, 0.9105], ["Sn", "2a", 0, 0, 0], ["Sn", "4i", 0.1404, 0, 0.3058], ["Sn", "4i", 0.2872, 0, 0.5594], ["Sb", "4i", 0.0872, 0, 0.5911], ["Sb", "4i", 0.1887, 0, 0.793], ["Sb", "4i", 0.3895, 0, 0.1348], ["Sb", "4i", 0.4308, 0, 0.8322], ["Se", "4i", 0.0629, 0, 0.0157], ["Se", "4i", 0.0695, 0, 0.7686], ["Se", "4i", 0.0797, 0, 0.3253], ["Se", "4i", 0.1584, 0, 0.9464], ["Se", "4i", 0.203, 0, 0.2974], ["Se", "4i", 0.2254, 0, 0.5829], ["Se", "4i", 0.2713, 0, 0.1296], ["Se", "4i", 0.3489, 0, 0.548], ["Se", "4i", 0.3642, 0, 0.2974], ["Se", "4i", 0.3652, 0, 0.8357], ["Se", "4i", 0.4561, 0, 0.4646], ["Se", "4i", 0.4981, 0, 0.8559]], "relaxed_in": "r²SCAN+rVV10", "starting_structure": "a measured one from the Crystallography Open Database"}, "ground_state": {"method": "r²SCAN+rVV10", "program": "dft", "energy_above_hull_meV_per_atom": 2, "magnetic_order": "none"}, "notes_on_the_results": {"notes": ["By Löwdin's projections, Sb1's p orbital along the axis of Vzz holds 0.92 electrons, and the two across it 0.79 each on average; Sb2's p orbital along the axis of Vzz holds 0.91 electrons, and the two across it 0.79 each on average; Sb3's p orbital along the axis of Vzz holds 0.91 electrons, and the two across it 0.79 each on average. These counts move charge from anions to cations, so they compare only between sites with like neighbours, and to about 0.03 electron. In our tests an imbalance of under 0.2 electron followed the gradient poorly.", "At Tl1, Tl2, Sn1, Sn2, Sn3, Se1, Se2, Se3, Se4, Se5, Se6, Se7, Se8, Se9, Se10, Se11 and Se12, a coarser mesh of k-points may change the gradient by up to a quarter, or by 0.04 × 10²¹ V/m² where it is small.", "Where the asymmetry is near 1, Vzz's sign and axis say little.", "The remaining notes are on the crystal's structure and ground state.", "The ground state's bands, in r²SCAN+rVV10, touch or overlap only slightly, and that functional can close a real gap."]}, "run_times": {"this_property": ["r²SCAN+rVV10 single point with electric field gradients, 2 runs (41 atoms): 31 s (45 k-points) and 4.0 min (160 k-points) on 16 vCPUs.", "r²SCAN+rVV10 single point (41 atoms, 160 k-points): 9.0 min on 16 vCPUs (Intel Xeon).", "Together these used 3.6 vCPU-hours."]}}